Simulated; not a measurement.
{"formula": "K2Co3S4", "space_group": "Fddd", "property": "relaxed structure and formation energy", "method": {"name": "r²SCAN", "program": "dft", "known_error": "On compounds other than oxides and halides in our tests, it missed measured formation enthalpies by 0.06 eV per atom and volumes by 1.6% on average. Its competing phases and elements may have used any of our builds. Put on one zero, their energies agreed within 0.13 meV per atom in nine of ten, but about one magnetic run in fifty ended in another state."}, "notes": ["A learned potential took the relaxation's first steps, and DFT finished it. No distortion of lower symmetry was looked for, except any that an order of spins or orbitals brings, so the crystal may be unstable against one.", "The hull is built from a list of measured and predicted phases of these elements, in the same method. Most of those were relaxed by a learned potential and then loosely by DFT, which in a few left the potential's cell as it was.", "In our tests the cohesive energies of 22 transition metals missed by 0.4 eV per atom on average, and a compound carries its elements' errors in proportion.", "A label such as Co1 counts that element's sites, in the structure's order.", "The formation energy is relative to bcc K, ferromagnetic fcc Co (lower in r²SCAN than its usual form) and orthorhombic S₈.", "r²SCAN can choose the wrong magnetic order, or give one to a crystal that really has none."], "caution": "Some of these results are doubtful; see the notes after them.", "structure": {"origin_choice": 2, "cell": {"a": 5.622, "b": 9.805, "c": 26.771}, "sites": [["K", "16g", 0.125, 0.125, 0.5457], ["Co", "8a", 0.125, 0.125, 0.125], ["Co", "16g", 0.125, 0.125, 0.3744], ["S", "32h", 0.1213, 0.2916, 0.07]], "relaxed_in": "r²SCAN", "before_relaxation": {"source": "a calculated one from the Open Quantum Materials Database", "space_group": "Fddd", "origin_choice": 2, "cell": {"a": 5.636, "b": 9.818, "c": 26.733}, "sites": [["K", "16g", 0.125, 0.125, 0.5467], ["Co", "8a", 0.125, 0.125, 0.125], ["Co", "16g", 0.125, 0.125, 0.3742], ["S", "32h", 0.1207, 0.2917, 0.0696]]}}, "values": {"formation_energy_eV_per_atom": -0.81, "energy_above_hull_meV_per_atom": 28, "cohesive_energy_eV_per_atom": 3.89, "band_gap_eV": 1.38, "gap_is_direct": false, "least_direct_gap_eV": 1.44, "density_g_per_cm3": 3.45, "volume_Å3_per_atom": 20.5, "magnetic_order": "antiferromagnetic", "kind_of_order_is_decided_in_this_method": false, "net_moment_μB_per_formula_unit": 0.0, "dimensions_of_bonding": 3, "is_polar": false, "nearest_neighbours_Å": {"Co–S": 2.19, "K–S": 3.3}, "neighbours": {"K": "8 S (2 at 3.30, 4 at 3.33 and 2 at 3.49 Å)", "Co1": "4 S at 2.20 Å [CoS₄ square, angles 84 to 96°]", "Co2": "4 S (2 at 2.19 and 2 at 2.20 Å) and 4 Co (2 at 2.81 and 2 at 2.83 Å) [CoS₄ square, angles 84 to 97°]", "S": "3 Co (1 at 2.19 and 2 at 2.20 Å) and 4 K (1 at 3.30, 2 at 3.33 and 1 at 3.49 Å)"}, "shortest_distances_of_other_pairs_Å": {"K–Co": 3.52, "K–K": 3.74}, "lowest_mixture_of_other_formulas": [{"formula": "K2CoS2", "space_group": "Ibam", "share_of_atoms": 0.556, "formation_energy_eV_per_atom": -1.06, "structure_is_from": "the Materials Project"}, {"formula": "CoS", "space_group": "F-43m", "share_of_atoms": 0.444, "formation_energy_eV_per_atom": -0.51, "structure_is_from": "our own calculations"}], "energy_above_that_mixture_meV_per_atom": 6}, "notes_on_the_results": {"notes": ["Through its 4 S, each Co shares edges with 4 Co. That count leaves out K.", "The crystal lies 28 meV per atom above another structure of this formula, one built by analogy with a form of K₂Mn₃S₄, in space group P2/c. That structure has a formation energy of −0.837 eV per atom and 21.5 Å³ per atom, and is listed with 18 atoms in its primitive cell. On its own mesh of k-points, that structure's gap is 0.8 eV in r²SCAN (a full calculation may find another magnetic order, and a gap that differs by about 1 eV).", "The relaxed crystal is itself among the listed phases, one built by analogy with a form of K₂Ni₃S₄.", "The magnetic order is undecided, since the lowest states are too close to rank with confidence.", "The gap depends on the order: in r²SCAN and on the same k-points, another state, with a net moment of 3.0 μB per formula unit, has a gap that is 0.09 eV narrower.", "The band gap is indirect, from a point near k = (0.67, 0, 0) to the zone-boundary point k = (0, 1, 1). The least direct gap lies at the zone-boundary point k = (0, 1, 1). Here k is in the reciprocal axes of the conventional cell.", "Without a U, the gap in r²SCAN of a compound with moments on an open d shell can be several times too narrow."]}, "run_times": {"relaxation_and_ground_state": ["The learned potential PET-OMat, first guess at the structure, which DFT may not use (18 atoms): 9 s on 4 vCPUs (AMD EPYC).", "r²SCAN single point, 19 runs (18 atoms): from 20 s (36 k-points, light settings) to 61 s (36 k-points, spin-polarised, light settings) on 4 vCPUs (Intel Xeon), summing to 13 min.", "r²SCAN single point, 8 runs (spin-polarised): from 6 s (36 atoms, 18 k-points, light settings) to 36 s (18 atoms, 120 k-points) on 16 vCPUs, summing to 2.5 min.", "r²SCAN relaxation (18 atoms, 36 k-points, spin-polarised, 6 steps): 20 s on 16 vCPUs (Intel Xeon).", "r²SCAN single point with band energies, 2 runs (18 atoms, 120 k-points, spin-polarised): 25 s (bands at 74 k-points) and 48 s (bands at 39 k-points) on 16 vCPUs.", "Together these used 1.9 vCPU-hours."]}}